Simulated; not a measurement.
{"formula": "ScIrO4", "space_group": "P2_1/c", "property": "altermagnetism and spin splitting", "method": {"name": "r²SCAN", "program": "dft", "known_error": "Its classing of a given order agreed with a second analysis for all 137 antiferromagnets in our tests, so it is as sure as the calculated order and structure."}, "notes": ["The values leave out spin–orbit coupling.", "The remaining notes are on the crystal's structure and ground state.", "The ground state's two gaps alone don't show whether spin–orbit coupling has inverted the bands.", "With spin–orbit coupling a gap in r²SCAN is usually too narrow, unless the bands are inverted, so it needn't be nearer the real one than the gap without.", "The magnetic orders were compared without spin–orbit coupling, which is strong on Ir, and can change which is lowest.", "r²SCAN can choose the wrong magnetic order, or give one to a crystal that really has none."], "caution": "The crystal's structure or ground state is in some doubt; see the notes after the results.", "structure": {"cell": {"a": 7.371, "b": 5.149, "c": 7.178, "beta": 100.23}, "sites": [["Sc", "4e", 0.1594, 0.241, 0.3579], ["Ir", "4e", 0.333, 0.7429, 0.1952], ["O", "4e", 0.0955, 0.5667, 0.1904], ["O", "4e", 0.2016, 0.0573, 0.1035], ["O", "4e", 0.3247, 0.5992, 0.9417], ["O", "4e", 0.4339, 0.0918, 0.8088]], "relaxed_in": "r²SCAN", "starting_structure": "a calculated one from the Alexandria database"}, "values": {"is_altermagnet": false, "largest_spin_moment_within_a_sphere_μB": 0.68, "best_other_order_less_best_altermagnet_meV_per_magnetic_atom": -79}, "ground_state": {"method": "r²SCAN", "program": "dft", "energy_above_hull_meV_per_atom": 29, "magnetic_order": "antiferromagnetic"}, "notes_on_the_results": {"notes": ["In the calculated order, spins are parallel out to 3.55 Å, and opposed in all of the Ir–Ir pairs at 3.59 Å and in all at 4.76 Å. The real crystal's pattern can be another.", "It isn't an altermagnet, since an inversion takes one spin's atoms to the other's, which makes the two spins' bands the same at every k-point. Of the orders that were searched, the best altermagnet lies 79 meV per Ir higher. That compares the best order of each sort on the structure and k-points of the search's rougher runs, and so leaves out what each gains by relaxing.", "The remaining notes are on the crystal's structure and ground state.", "Without a U, the gap in r²SCAN of a compound with moments on an open d shell can be several times too narrow.", "By the formula's charges, its Ir has four 5d electrons, and in an octahedron spin–orbit coupling usually leaves such an ion with no moment (J = 0). So the real crystal may well have no moments on Ir, and no order of them. In our tests K₂OsBr₆ and Ba₂YIrO₆ kept their moments even with the coupling, though both are really non-magnetic (Warzanowski et al., doi:10.1103/PhysRevB.108.125120, 2023; and Hammerath et al., arXiv:1707.06027, 2017)."]}}